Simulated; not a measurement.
{"formula": "BaBi2Al2O7", "space_group": "R32", "property": "Raman spectrum", "method": {"name": "harmonic modes at Γ, from force constants, Born charges and Raman tensors by perturbation theory in r²SCAN, with Placzek's formula for a powder's areas at 532 nm and 300 K, off resonance", "program": "The DFT code, with our own scripts for the modes, their symmetries and their areas", "known_error": "In our tests on 40 insulators, half of 110 measured Raman lines were met within 1.4%, and nine in ten within 7%; the line of largest area was the one that is measured strongest in 8 of 10 crystals (whose spectra we took from memory), and no efficiency was set against a measured one."}, "notes": ["Strongest means of largest area. Widths aren't calculated, and a narrow line may stand taller.", "Only a few kinds of bond are examined in naming a mode's motion, so it may also stretch others.", "The vibrations are calculated without spin–orbit coupling, which can shift them with such heavy atoms.", "Stability away from Γ wasn't calculated.", "The remaining notes are on the crystal's structure and ground state.", "With spin–orbit coupling a gap in r²SCAN is usually too narrow, so it needn't be nearer the real one than the gap without."], "caution": "Some of these results are doubtful; see the notes after them.", "structure": {"cell": {"a": 5.523, "c": 24.166}, "sites": [["Ba", "3a", 0, 0, 0], ["Bi", "6c", 0, 0, 0.2168], ["Al", "6c", 0, 0, 0.4281], ["O", "3b", 0, 0, 0.5], ["O", "18f", 0.0088, 0.3967, 0.0703]], "relaxed_in": "r²SCAN", "starting_structure": "a calculated one from the Open Quantum Materials Database"}, "values": {"lines_allowed_by_symmetry": 16, "strongest_line_cm-1": 639, "strongest_line_percent_of_area": 29, "strongest_line_efficiency_1e-9_per_cm_per_sr": 170, "total_efficiency_1e-9_per_cm_per_sr": 580, "lines": [{"frequency_cm-1": 34, "symmetry": "E", "area_percent_of_strongest": null, "kinetic_energy_and_motion": "Bi 52%, O 40%"}, {"frequency_cm-1": 61, "symmetry": "E", "area_percent_of_strongest": 8, "kinetic_energy_and_motion": "Bi 44%, O 41%"}, {"frequency_cm-1": 94, "symmetry": "A1", "area_percent_of_strongest": 34, "kinetic_energy_and_motion": "Bi 93%"}, {"frequency_cm-1": 96, "symmetry": "E", "area_percent_of_strongest": 12, "kinetic_energy_and_motion": "Ba 68%, O 20%"}, {"frequency_cm-1": 200, "symmetry": "E", "area_percent_of_strongest": 4, "kinetic_energy_and_motion": "O 79%; bends Al₂O₇ groups"}, {"frequency_cm-1": 213, "symmetry": "A1", "area_percent_of_strongest": 5, "kinetic_energy_and_motion": "O 98%; bends Al₂O₇ groups"}, {"frequency_cm-1": 235, "symmetry": "E", "area_percent_of_strongest": 21, "kinetic_energy_and_motion": "O 88%; bends Al₂O₇ groups"}, {"frequency_cm-1": 343, "symmetry": "E", "area_percent_of_strongest": 4, "kinetic_energy_and_motion": "O 59%, Al 36%; bends Al₂O₇ groups"}, {"frequency_cm-1": 377, "symmetry": "E", "area_percent_of_strongest": 8, "kinetic_energy_and_motion": "O 69%, Al 28%; bends Al₂O₇ groups"}, {"frequency_cm-1": 416, "symmetry": "A1", "area_percent_of_strongest": 78, "kinetic_energy_and_motion": "Al 51%, O 47%; stretches Al–O symmetrically"}, {"frequency_cm-1": 512, "symmetry": "E", "area_percent_of_strongest": 32, "kinetic_energy_and_motion": "O 83%; bends Al₂O₇ groups"}, {"frequency_cm-1": 520, "symmetry": "E", "area_percent_of_strongest": 13, "kinetic_energy_and_motion": "O 84%; bends Al₂O₇ groups"}, {"frequency_cm-1": 639, "symmetry": "A1", "area_percent_of_strongest": 100, "kinetic_energy_and_motion": "O 64%, Al 32%; bends Al₂O₇ groups"}, {"frequency_cm-1": 715, "symmetry": "E", "area_percent_of_strongest": "<1", "kinetic_energy_and_motion": "O 61%, Al 39%; stretches Al–O antisymmetrically"}, {"frequency_cm-1": 716, "symmetry": "E", "area_percent_of_strongest": "<1", "kinetic_energy_and_motion": "O 61%, Al 39%; stretches Al–O antisymmetrically"}, {"frequency_cm-1": 741, "symmetry": "A1", "area_percent_of_strongest": 22, "kinetic_energy_and_motion": "O 84%, Al 16%; stretches Al–O symmetrically"}], "optical_modes_by_where_symmetry_allows_them": {"Raman": "5A1", "infrared": "6A2", "Raman and infrared": "11E"}, "mean_electronic_permittivity": 3.37}, "ground_state": {"method": "r²SCAN", "program": "dft", "energy_above_hull_meV_per_atom": 45, "magnetic_order": "none"}, "notes_on_the_results": {"notes": ["Its lines under 50 cm⁻¹ aren't counted among the strongest, in the shares or in the efficiencies. They lie close to the laser's own line, and their areas go nearly as the inverse square of an unsure frequency. As calculated, and in percent of the strongest line above 50 cm⁻¹, the area is 74 at 34 cm⁻¹.", "The line at 416 cm⁻¹ is 78% as strong as the strongest, so the calculation's error could make them change places.", "In the vibration at 639 cm⁻¹, with the largest move of an atom taken as 0.1 Å, the first-order changes of length include −0.03 to +0.09 Å for Al–O (1.74 to 1.76 Å long, and changing most at 1.74), −0.09 Å for Bi–O (2.07 Å long) and +0.08 Å for Ba–O (2.75 Å long).", "For the three strongest lines above 50 cm⁻¹, the sites with at least 15% of the kinetic energy are: O2 (64%) and Al (32%) in the A1 line at 639 cm⁻¹; Al (51%) and O2 (47%) in the A1 line at 416 cm⁻¹; Bi (93%) in the A1 line at 94 cm⁻¹. An element's sites are numbered in the structure's order.", "Polar modes are given at their transverse frequencies, with only the Raman area that is scattered within about 15 cm⁻¹ of those. Their longitudinal and oblique waves scatter at other frequencies, up to 961 cm⁻¹, and are left out of the lines, the total and the shares.", "The remaining notes are on the crystal's structure and ground state.", "Without spin–orbit coupling, a wide gap in r²SCAN of an oxide of Bi is typically within about 10% of the measured edge of absorption."]}, "run_times": {"this_property": ["r²SCAN DFPT Γ-point phonons, permittivity and Born charges with their ground state (12 atoms, 49 k-points, further k-points of its own for the field's response): 36 s on 16 vCPUs (Intel Xeon).", "r²SCAN DFPT Raman tensors and χ⁽²⁾ with their ground state (12 atoms, 3×3×3 k-mesh, 4×4×4 k-mesh for the density and further k-points of its own for the field's response): 56 s on 16 vCPUs (Intel Xeon).", "Together these used 25 vCPU-minutes."]}}